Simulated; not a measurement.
{"formula": "AgInO2", "space_group": "R-3m", "property": "point defect", "of": {"defect": "N on O's site"}, "method": {"name": "r²SCAN supercell at one k-point, searched from several starting structures in PBEsol, corrected for its size, and set against HSE06's band edges", "program": "VASP 6.6.1, with our DFT code for the band edges and the permittivity, and pydefect 0.10.1 for the correction", "known_error": "Twenty-four acceptors' levels were 0.26 eV from measured ones on average, and mostly too deep, and localised holes were up to 0.8 eV too deep; formation energies were 0.5 eV off for Schottky and Frenkel pairs, nearly all in halides, and a like calculation of neutral oxygen vacancies was 0.8 eV off."}, "notes": ["Charges from +1 to −1 were calculated, in a supercell of 64 atoms whose images lie 9.9 Å apart. There, at one k-point, VASP relaxed six defect structures with PBEsol, and then, with r²SCAN, the best at each charge that the defect held. A relaxation stops, often at its first step in the second functional, once it is predicted to gain under 4 meV more in the first or 8 meV in the second, and that gain is counted. One that runs out of steps may have up to 50 meV left. The size correction (after Kumagai and Oba) uses a static permittivity of 7.4 to 9.0 by axis.", "Only the nearest neighbours are listed, so longer bonds may be left out.", "The remaining notes are on the crystal's structure and ground state.", "r²SCAN puts Cu's and Ag's filled d levels too high, so such a compound's gap is typically 0.8 to 1.5 eV too narrow, and can close."], "caution": "Some of these results are doubtful; see the notes after them.", "structure": {"cell": {"a": 3.284, "c": 18.951}, "sites": [["Ag", "3a", 0, 0, 0], ["In", "3b", 0, 0, 0.5], ["O", "6c", 0, 0, 0.11]], "relaxed_in": "r²SCAN", "starting_structure": "a measured one from the Crystallography Open Database"}, "values": {"host_band_gap_eV": 1.62, "stable_charges": [0, -1], "further_charges_may_be_stable": true, "transition_levels": [{"charges": "0/-1", "above_valence_band_eV": 0.74, "below_conduction_band_eV": 0.88, "kind": "hole localised at the defect"}], "formation_energy_with_fermi_level_at_valence_band_top_eV": {"0": 5.14, "-1": 5.88}, "formation_energy_with_fermi_level_in_mid_gap_eV": 5.07, "growth_for_these_energies": {"chemical_potentials_from_elements_at_0_K_eV": {"N": -1.03, "O": -0.69}, "in_equilibrium_with": ["elemental Ag", "N₂ gas at 1000 K and 1 bar", "solid In₂O₃ from the Materials Project"]}, "unpaired_electrons": {"0": 1, "-1": 0}}, "ground_state": {"method": "r²SCAN", "program": "our DFT code", "energy_above_hull_meV_per_atom": 0, "magnetic_order": "none"}, "notes_on_the_results": {"notes": ["Aligned by the mean electrostatic potential, HSE06's valence-band top lies 0.66 eV below r²SCAN's, and its conduction-band bottom 0.23 eV above r²SCAN's, whose gap is 0.73 eV with the supercell's settings. Unless it is said below, a deep level stays put while those edges move, so its depth changes by that edge's shift.", "At the level (0/−1) the hole is localised on and around one N (one with 1 Ag and 3 In neighbours). Its energy is taken from the orbital that it empties, in the distorted cell with that orbital filled, since r²SCAN would spread it out, and moves with the valence-band top from r²SCAN to HSE06. In our tests holes that spread this far over their neighbours came out 0.2 to 0.3 eV too deep in a cell of the usual size. It isn't known whether the defect can turn positive, since no starting structure put a second hole into the first one's distortion.", "At a charge of −1, it has 1 Ag at 2.02 Å and 3 In at 2.15 Å, where O had 1 Ag at 2.08 Å and 3 In at 2.18 Å. At a charge of 0 the defect has the localised hole. 35% of its orbital is on one N, with 17% on one Ag and 6% on one In nearby. The N's bond to Ag, of 2.02 Å, shortens by 0.04 Å, and its 3 bonds to In, of 2.15 Å, lengthen by between 0.02 and 0.09 Å.", "By these energies the crystal can't form from O₂ at 1000 K and 1 bar (−1.10 eV for O), so the growth that needs the least of that gas is taken, whether or not it is the best.", "The following capture's numbers are only for information, and aren't settled, since the carrier is loosely trapped, and in GaN such a one's emission came out 0.8 eV too low. At a charge of 0 the defect can capture an electron from the conduction-band bottom, which frees 0.88 eV. The atoms then move, by 1.5 amu^½ Å in mass-weighted distance, and give 0.37 eV to phonons, so the emission peaks at 0.51 eV. Of that relaxation, 0.14 eV is the correction for the cell's size, mostly for the ions' polarisation beyond it. The motion and its forces are only those within the cell. By the forces that set off that motion, the phonons' mean energy is 53 meV, and so the Huang–Rhys factor is 7.0. That makes the band 0.33 eV wide at half its height in the cold, and 0.38 eV at 300 K. The two states' parabolas cross 0.18 eV up, which is the classical barrier to capture without light. Any error in HSE06's gap passes into these energies."]}, "run_times": {"this_property": ["Our DFT code, r²SCAN single point (4 atoms, 196 k-points): 3 s on 4 vCPUs (AMD EPYC).", "Our DFT code, HSE06 single point with band energies (4 atoms, 256 k-points, bands at 3 k-points): 82 s on 16 vCPUs (Intel Xeon).", "Our DFT code, r²SCAN single point with band energies (4 atoms, 432 k-points, bands at 4 k-points): 4 s on 4 vCPUs (Intel Xeon).", "Our DFT code, r²SCAN DFPT Γ-point phonons, permittivity and Born charges with their ground state (4 atoms, 256 k-points, 256-point k-mesh for the field's response in a reduced basis): 5.4 min on 4 vCPUs (Intel Xeon).", "pydefect, finite-size charge corrections, 9 runs: 2 to 3 s each on 4 vCPUs (AMD EPYC), summing to 21 s.", "Its runs, timed or not, include those on the perfect crystal, and any on an element, but not those behind its hull of competing phases."]}}